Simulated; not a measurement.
{"what": "The least recoil energy that knocks Si₂Cl₅ off a surface, as in sputtering and in the ion step of plasma atomic layer etching", "surface": "bare Si(100), with buckled dimers (p(2×2)), then modified (added Cl: 16 in the cell, or 13.5 per nm²)", "kick": "It's given to the group Si₂Cl₅, led by its Si, along the outward normal. All its atoms get the same velocity, whereas a real collision usually hits one. Of a recoil of the Si alone, only 12% would be the motion of the group as a whole, so its threshold could be quite different.", "series": "Other records change the material, its ending, the modifier, its coverage, the kicked atoms or the angle.", "method": "Born–Oppenheimer molecular dynamics in plane-wave PAW DFT, with r²SCAN in VASP, a cutoff of 400 eV and no dipole correction. It has a shifted 2×2 mesh, Gaussian smearing of 0.08 eV, whose free energy it follows, and the PAW files Cl, H and Si.", "search": "The kicked atoms are given one common velocity, and the rest start still, at 0 K. Velocity Verlet moves them on VASP's forces, with no thermostat and a time step that keeps each move under about 0.1 Å. As bonds stretch, the electrons are solved again from spin-polarised starts, and a lower state is taken. A trial near the threshold then goes back to about where that state became the lower. The energy that it still gains is added to the outward motion of the kicked atoms and their ligands. A trial ends once the leading atom has turned back, or has come clear, with whatever it carries, by 2.5 Å more than the covalent radii's sum and at least 4 Å, or by 0.8 Å less once it's over the whole slab and pulled by under 0.2 eV/Å. One that does neither in 1.6 ps or 700 steps, or that nears the slab's next image, counts as not leaving. One that is clear counts as leaving if it has energy to spare. That is its kinetic energy along the normal, less the binding that remains and the numerical drift of the total energy, of which a hot molecule, or one with atoms that weren't kicked, is charged only its rise's share. The binding comes from the slab and the fragment calculated apart, each neutral and as it stands. Kicks are tried until one that takes it off and one that doesn't lie within 6%. That assumes that a stronger kick never does less, which can fail where the atom runs into others or can take them with it. Where that seemed likely, a weaker kick was tried too.", "limits": "This is one site and one direction, and counts only the first flight. What leaves is taken to be neutral, and the electrons stay in their lowest state that was found. Their total spin is free to change, which a real flight may be too quick for, and would then cost more. There are no vibrations, which would spread the threshold, and no spin–orbit coupling, which would lower it for a heavy open-shell atom. It isn't the ion energy at which sputtering begins, since an ion passes on only part of its energy, and that has to be turned outwards.", "check_against_measurements": "Three thresholds in r²SCAN were checked against electron-beam damage. A threshold's largest part is the energy to free an atom, which was checked by 24 elements' cohesive energies, without zero-point or spin–orbit terms. In r²SCAN those are a mean of 0.36 eV (6%) off, and the differences between elements 0.51 eV (25%), of which 94% have the right sign. The three thresholds meet the marks that were set beforehand, but those differences miss theirs, of 20%, so a comparison between elemental solids is rough. Si's own cohesive energy is 4.67 eV, 0.2% over its sublimation enthalpy at 298 K (CODATA, 1989). Its bonds to other elements weren't checked.", "slab": "Cl₁₆H₁₆Si₅₆, over 118 Å². The slab was cut from the bulk crystal, with 7 atomic layers and an H-capped back. The lowest 2 layers and their H are held. Of the surface before its modification: The p(2×2) buckling stands in for the real face's closely related c(4×2). The modified layer is the lowest, in r²SCAN+rVV10 in our DFT code, of those that learned potentials proposed after 16,588 trial structures. A plasma leaves a layer that is less ordered, and often thicker. Its lattice is r²SCAN+rVV10's, from our DFT code. Its free atoms were relaxed in r²SCAN in VASP, to a largest force of 0.04 eV/Å.", "threshold_in_r²SCAN": {"eV": 2.79, "between_eV": [2.746, 2.829], "found": "as the middle of those two kicks, to within 1.5%", "the_Si_leaves_just_above_it_as": "Si₂Cl₅", "ratio_to_the_frozen_removal_energy": 1.13}, "the_kicked_atoms": {"about": "In r²SCAN, before the kick. Bonds are judged by distance, up to 1.25 times the covalent radii's sum, but none is counted between a compound's cations, and only one for an H on a non-metal. Bader's charges scatter by about 0.1 e between like atoms, and divide a bond between the host's own atoms unreliably.", "kicked_mass_Da": 233.4, "depth_of_the_Si_under_the_highest_atom_Å": 3.21, "bonds_to_the_rest_Å": {"Si–Si": [2.43]}, "bonds_within_the_group_Å": {"Si–Si": [2.38], "Si–Cl": [2.03, 2.03, 2.04, 2.06, 2.06]}, "Bader_charges_e": {"the_kicked_Si": 1.45, "the_whole_group": 0.02, "mean_of_the_atoms_that_hold_it": {"Si": 0.61}}, "the_slab's_gap_on_these_k_points_eV": 1.84}, "frozen_removal_energy": {"about": "The energy to take the kicked atoms far away with every atom frozen, theirs and the slab's, as single points on the r²SCAN structure. The slab and the free atoms are each neutral, and each the lowest that a few starting spins led to. The other methods start from r²SCAN's electronic states, and only rVV10 has long-range dispersion. Nothing relaxes, so it's more than a desorption energy.", "eV": {"r²SCAN": 2.46, "r²SCAN+rVV10": 3.06, "PBEsol": 2.48, "RPBE": 1.46, "HSE06": 2.21}, "the_methods": "agree that it costs energy", "spread_eV": 1.6, "spread_%_of_r²SCAN's": 65.2, "moments_in_r²SCAN_μB": {"free Si₂Cl₅": 1, "the slab that is left": 1.0}}, "trials_in_r²SCAN": [{"kick_eV": 2.372, "outcome": "the Si turned back", "after_fs": 270, "steps_calculated": 70, "highest_rise_of_the_group's_centre_Å": 1.52, "drift_of_the_total_energy_%_of_the_kick": -2.0}, {"kick_eV": 2.666, "outcome": "the Si turned back", "after_fs": 473, "steps_calculated": 121, "highest_rise_of_the_group's_centre_Å": 1.72, "gained_by_changes_of_spin_state_eV": 0.01, "drift_of_the_total_energy_%_of_the_kick": -3.4}, {"kick_eV": 2.746, "outcome": "Si₂Cl₅ hadn't come clear when the time ran out, though any bonds to the slab were stretched far or broken", "after_fs": 1602, "steps_calculated": 415, "highest_rise_of_the_group's_centre_Å": 2.86, "gained_by_changes_of_spin_state_eV": 0.04, "drift_of_the_total_energy_%_of_the_kick": -9.9}, {"kick_eV": 2.829, "outcome": "Si₂Cl₅ leaves", "after_fs": 914, "steps_calculated": 248, "highest_rise_of_the_group's_centre_Å": 3.6, "binding_that_remains_eV": 0.05, "spare_eV": 0.14, "gained_by_changes_of_spin_state_eV": 0.04, "drift_of_the_total_energy_%_of_the_kick": -3.8}, {"kick_eV": 3.373, "outcome": "Si₂Cl₅ leaves", "after_fs": 481, "steps_calculated": 129, "highest_rise_of_the_group's_centre_Å": 3.63, "drift_of_the_total_energy_%_of_the_kick": -4.0}, {"kick_eV": 3.744, "outcome": "Si₂Cl₅ leaves", "after_fs": 234, "steps_calculated": 65, "highest_rise_of_the_group's_centre_Å": 2.54, "drift_of_the_total_energy_%_of_the_kick": -1.8}], "the_slowest_flight_that_left": {"about": "In r²SCAN, after the kick of 2.829 eV. The rise, the kinetic energy and the pull are along the normal, for the centre of mass of the kicked atoms with any ligands that hung on them, less any that have broken away. Their moment is that within the PAW spheres, which hold only part of it.", "columns": ["fs", "rise_Å", "kinetic_energy_eV", "the_cell's_potential_energy_eV", "pull_back_eV_per_Å", "moment_μB"], "rows": [[35.6, 0.52, 2.23, 0.46, 1.72, 0.0], [75.35, 1.0, 1.36, 1.22, 1.89, 0.0], [138.94, 1.52, 0.41, 2.06, 1.67, 0.0], [301.91, 2.01, 0.07, 2.28, -0.04, 0.48], [500.64, 2.5, 2.33, 0.0, 0.5], [695.4, 3.01, 2.25, 0.48], [878.23, 3.51, 2.21, 0.06, 0.48]], "hardest_pull_eV_per_Å": 1.9, "at_a_rise_of_Å": 1.09, "as_Si₂Cl₅_comes_clear": {"angle_from_the_normal_deg": 9, "kinetic_energy_of_its_sideways_motion_eV": 0.0, "kinetic_energy_of_its_rotation_and_vibration_eV": 0.13, "kinetic_energy_of_the_slab_eV": 0.28, "largest_move_of_an_atom_of_the_slab_Å": 1.28}}, "tests_of_the_method": {"The frozen removal energy in r²SCAN on a Γ-centred 3×3 mesh": {"eV": 2.46, "difference_eV": 0.0, "difference_%": 0.0}}, "structure": {"about": "In Å, with atoms counted from 0.", "cell": [[10.872, 0.0, 0.0], [0.0, 10.872, 0.0], [0.0, 0.0, 28.7]], "symbols": ["Si", "Si", "Si", "Si", "Si", "Si", "Si", "Si", "Si", "Si", "Si", "Si", "Si", "Si", "Si", "Si", "H", "H", "H", "H", "H", "H", "H", "H", "H", "H", "H", "H", "H", "H", "H", "H", "Si", "Si", "Si", "Si", "Si", "Si", "Si", "Si", "Si", "Si", "Si", "Si", "Si", "Si", "Si", "Si", "Si", "Si", "Si", "Si", "Si", "Si", "Si", "Si", "Si", "Si", "Si", "Si", "Si", "Si", "Si", "Si", "Si", "Si", "Si", "Si", "Si", "Si", "Si", "Si", "Cl", "Cl", "Cl", "Cl", "Cl", "Cl", "Cl", "Cl", "Cl", "Cl", "Cl", "Cl", "Cl", "Cl", "Cl", "Cl"], "positions": [[5.436, 5.436, 2.928], [8.154, 8.154, 2.928], [5.436, 0.0, 2.928], [8.154, 2.718, 2.928], [0.0, 5.436, 2.928], [2.718, 8.154, 2.928], [0.0, 0.0, 2.928], [2.718, 2.718, 2.928], [9.513, 6.795, 4.287], [1.359, 9.513, 4.287], [9.513, 1.359, 4.287], [1.359, 4.077, 4.287], [4.077, 6.795, 4.287], [6.795, 9.513, 4.287], [4.077, 1.359, 4.287], [6.795, 4.077, 4.287], [4.622, 4.638, 2.007], [6.25, 6.233, 2.007], [7.356, 7.339, 2.007], [8.951, 8.968, 2.007], [4.644, 10.056, 2.0], [6.227, 0.815, 2.0], [7.338, 1.927, 2.0], [8.969, 3.509, 2.0], [0.791, 6.251, 2.0], [10.08, 4.62, 2.0], [3.533, 8.945, 2.0], [1.903, 7.362, 2.0], [0.814, 0.798, 2.007], [10.057, 10.074, 2.007], [1.92, 1.904, 2.007], [3.515, 3.532, 2.007], [8.167, 5.422, 5.667], [0.023, 8.121, 5.653], [8.154, 0.011, 5.691], [10.83, 2.761, 5.598], [1.318, 6.771, 7.115], [4.09, 9.499, 6.924], [1.306, 1.413, 6.897], [4.109, 4.044, 6.994], [-0.012, 5.363, 8.549], [2.764, 8.177, 8.346], [0.039, 0.021, 8.285], [2.698, 2.68, 8.286], [4.133, 6.793, 9.634], [6.797, 9.457, 9.633], [3.562, 0.855, 9.465], [7.237, 4.643, 9.602], [2.824, 5.454, 11.028], [5.76, 7.831, 10.945], [0.815, 1.909, 13.483], [2.221, 0.525, 14.811], [13.576, 0.014, 5.624], [5.468, 2.694, 5.653], [13.578, -5.436, 5.692], [16.295, -2.706, 5.568], [6.818, 1.399, 7.114], [9.534, 4.055, 7.074], [6.758, -4.039, 6.906], [9.547, -1.391, 6.994], [5.412, -0.046, 8.345], [8.227, 2.73, 8.549], [5.472, -5.425, 8.279], [8.144, -2.754, 8.28], [9.641, 1.253, 9.822], [12.337, 3.95, 9.822], [8.946, -4.519, 9.603], [12.734, -0.844, 9.466], [8.137, -0.107, 11.027], [11.04, 2.551, 11.233], [7.436, -4.718, 11.428], [7.708, -4.994, 13.787], [6.466, -3.759, 14.815], [12.182, -1.049, 11.441], [1.887, -1.473, 14.647], [7.24, -6.889, 14.367], [7.009, 1.226, 12.101], [1.492, 6.584, 12.098], [4.21, 0.904, 14.653], [8.954, -1.466, 12.34], [4.18, 4.636, 12.345], [4.809, 8.786, 12.505], [3.771, 1.407, 11.44], [9.65, 3.938, 11.938], [1.354, 3.735, 14.26], [9.865, 1.347, 14.255], [1.654, 1.072, 16.693], [9.6, -4.52, 14.369]], "held_atoms": [0, 1, 2, 3, 4, 5, 6, 7, 8, 9, 10, 11, 12, 13, 14, 15, 16, 17, 18, 19, 20, 21, 22, 23, 24, 25, 26, 27, 28, 29, 30, 31], "kicked_atoms": [50, 51, 74, 78, 86, 84, 85], "direction_of_the_kick": [0, 0, 1], "moves_of_over_0.2_Å_by_the_end_of_the_trial_at_2.829_eV": {"Si 50": [0.75, -0.66, 3.5], "Si 51": [-1.27, 1.32, 4.39], "Si 64": [-0.11, 0.05, -0.18], "Si 65": [-0.04, 0.12, -0.18], "Si 69": [0.09, -0.08, -0.41], "Cl 72": [0.24, -0.22, 0.24], "Cl 73": [0.17, -0.12, 0.13], "Cl 74": [-1.48, 1.63, 5.53], "Cl 75": [0.11, -0.1, -0.16], "Cl 76": [0.19, 0.16, 0.07], "Cl 77": [-0.14, -0.2, 0.09], "Cl 78": [-1.57, 1.51, 5.53], "Cl 79": [0.22, 0.2, -0.02], "Cl 80": [-0.19, -0.23, -0.04], "Cl 81": [0.24, -0.26, 0.2], "Cl 82": [0.1, -0.19, 0.15], "Cl 83": [0.77, -0.77, 0.68], "Cl 84": [0.76, -0.74, 1.8], "Cl 85": [0.85, -0.74, 1.82], "Cl 86": [-2.14, 2.21, 2.77], "Cl 87": [0.1, -0.12, -0.16]}}, "run_times": ["r²SCAN relaxation in VASP (88 atoms): 385 s on 32 vCPUs (AMD EPYC).", "single point in VASP (r²SCAN), 8 runs (81 to 88 atoms): 141 to 407 s each on 32 vCPUs (AMD EPYC, Intel Xeon).", "single points of a free atom or molecule in VASP, in several spin states (r²SCAN), 5 runs (7 atoms): 60 to 99 s each on 16 vCPUs (AMD EPYC, Intel Xeon).", "a leg of a r²SCAN trajectory in VASP, 24 runs (88 atoms): 1,151 to 5,617 s each on 32 vCPUs (AMD EPYC, Intel Xeon).", "single points in VASP (r²SCAN, r²SCAN+rVV10, PBEsol, RPBE), 2 runs (81 to 88 atoms): 177 to 373 s each on 32 vCPUs (AMD EPYC, Intel Xeon).", "single points of a free atom or molecule in VASP, in several spin states (r²SCAN, r²SCAN+rVV10, PBEsol, RPBE) (7 atoms): 176 s on 16 vCPUs (Intel Xeon).", "r²SCAN single point in VASP, with Bader's charges by critic2 (88 atoms): 115 s on 32 vCPUs (AMD EPYC).", "single points in VASP (r²SCAN, HSE06), 2 runs (81 to 88 atoms): 1,157 to 2,785 s each on 32 vCPUs (AMD EPYC, Intel Xeon).", "single points of a free atom or molecule in VASP, in several spin states (r²SCAN, HSE06) (7 atoms): 97 s on 16 vCPUs (AMD EPYC)."]}